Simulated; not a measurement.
{"formula": "Ca2CuZn2P3", "space_group": "P6_3/mmc", "property": "Seebeck coefficient against doping and temperature", "of": {"carriers": "electrons"}, "method": {"name": "Boltzmann equation at a constant relaxation time, on HSE06's bands with spin–orbit coupling, as our own script fitted them to its levels and r²SCAN's", "program": "The DFT code and BoltzTraP2 26.3.1", "known_error": "In our tests on 16 doped crystals with gaps under 1 eV in r²SCAN, it missed 66 measured coefficients by 20 μV/K in the median, and nine in ten by under 70. Our checks add no k-points between the lines that a note describes, so a value can occasionally be off by several times what they show, above all where many bands cross near an edge, as in a supercell."}, "notes": ["Each mass is that of one parabolic band with as many electrons and the same conductivity or Seebeck coefficient. Those are of the electrons alone, and count the undoped crystal's own among them.", "The values without an axis are for grains of all orientations side by side.", "While one sign of carrier conducts, the coefficient depends on how the relaxation time changes with energy, and not on its length. The second set of values has scattering in proportion to the density of states, which in doped crystals missed measurements by more, nearly always falling short, and sometimes had the wrong sign.", "The highest power factor is sought among the dopings of 10¹⁷ to 10²¹ per cm³ that give the coefficient the carriers' own sign, and leave the Fermi level within 0.5 eV of the gap.", "Doping only moves the Fermi level in the static crystal's bands, which is crude at 10²¹ per cm³. Phonon drag and polarons are left out, and whether the crystal can be so doped or so heated isn't calculated."], "caution": "Some of these results are doubtful; see the notes after them.", "structure": {"cell": {"a": 4.015, "c": 21.465}, "sites": [["Ca", "4e", 0, 0, 0.1586], ["Cu", "2c", "1/3", "2/3", 0.25], ["Zn", "4f", "1/3", "2/3", 0.5424], ["P", "2d", "1/3", "2/3", 0.75], ["P", "4f", "1/3", "2/3", 0.0749]], "relaxed_in": "r²SCAN", "starting_structure": "a measured one from the Crystallography Open Database"}, "values": {"net_doping_per_cm3": [1e+18, 1e+19, 1e+20, 1e+21], "seebeck_coefficient_microvolt_per_K": {"300 K": [-574, -378, -193, -58], "600 K": [-670, -472, -278, -107], "900 K": [-407, -518, -328, -145]}, "seebeck_coefficient_with_scattering_by_density_of_states_microvolt_per_K": {"300 K": [-504, -309, -138, -29], "600 K": [-604, -409, -219, -60], "900 K": [null, -438, -268, -94]}, "seebeck_coefficient_by_axis_microvolt_per_K": {"a": {"300 K": [-590, -392, -204, -62], "600 K": [-681, -484, -288, -114], "900 K": [-333, -527, -338, -154]}, "c": {"300 K": [-551, -355, -174, null], "600 K": [-646, -448, null, null], "900 K": [null, null, null, null]}}, "conductivity_over_relaxation_time_1e18_per_ohm_m_s": {"300 K": [0.057, 0.57, 5.8, 55], "600 K": [0.056, 0.56, 5.5, 50], "900 K": [0.08, 0.52, 5.1, 46]}, "conductivity_over_relaxation_time_by_axis_1e18_per_ohm_m_s": {"a": {"300 K": [0.052, 0.53, 5.6, 59], "600 K": [0.056, 0.56, 5.7, 56], "900 K": [0.092, 0.55, 5.5, 52]}, "c": {"300 K": [0.068, 0.67, 6.2, null], "600 K": [0.054, 0.54, null, null], "900 K": [null, null, null, null]}}, "undoped_seebeck_coefficient_microvolt_per_K": {"600 K": null, "900 K": null}, "undoped_seebeck_coefficient_with_scattering_by_density_of_states_microvolt_per_K": {"600 K": 588, "900 K": 433}, "undoped_seebeck_coefficient_by_axis_microvolt_per_K": {"a": {"600 K": 240, "900 K": 158}, "c": {"600 K": null, "900 K": null}}, "undoped_conductivity_over_relaxation_time_1e18_per_ohm_m_s": {"600 K": 0.002, "900 K": 0.066}, "undoped_conductivity_over_relaxation_time_by_axis_1e18_per_ohm_m_s": {"a": {"600 K": 0.0025, "900 K": 0.086}, "c": {"600 K": null, "900 K": null}}, "undoped_carriers_of_each_sign_per_cm3": {"600 K": 1.5e+16, "900 K": 5.3e+17}, "fermi_level_above_the_conduction_band_bottom_eV": {"300 K": [-0.1, -0.04, 0.03, 0.18], "600 K": [-0.26, -0.14, -0.02, 0.17], "900 K": [-0.44, -0.27, -0.09, 0.14]}, "conductivity_mass_in_electron_masses": {"300 K": [0.49, 0.49, 0.49, 0.52], "600 K": [0.51, 0.51, 0.51, 0.56], "900 K": [0.55, 0.55, 0.55, 0.61]}, "seebeck_mass_in_electron_masses": {"300 K": [1.9, 1.9, 1.9, 2.0], "600 K": [2.0, 2.0, 2.0, 1.9], "900 K": [2.0, 2.0, 2.0, 1.9]}, "highest_power_factor_over_relaxation_time_1e10_W_per_m_K2_s": {"300 K": 25, "600 K": 63, "900 K": 98}, "doping_at_that_power_factor_per_cm3": {"300 K": 3e+20, "600 K": 5e+20, "900 K": 8e+20}, "seebeck_coefficient_at_that_power_factor_microvolt_per_K": {"300 K": -123, "600 K": -150, "900 K": -159}, "gap_of_these_bands_eV": 0.88}, "ground_state": {"method": "r²SCAN", "program": "dft", "energy_above_hull_meV_per_atom": 0, "magnetic_order": "none"}, "notes_on_the_results": {"notes": ["The bands are r²SCAN's, corrected by a fit to HSE06's own levels at 34 k-points. Near the edges the fit misses a point that is left out of it by about 4 meV, on average.", "The bands have a gap of 0.88 eV, against a gap of 0.41 eV in r²SCAN with spin–orbit coupling. HSE06 was made self-consistent on a thin k-mesh, which can widen a narrow gap by about 0.05 eV.", "The sums count the calculated bands' states within 1.2 eV of the band edges, with BoltzTraP2's limit on the Fermi function's argument (fd._FD_XMAX) set to 60. For the second set, our script finds the mean squared velocity at each energy in bins of 0.005 meV, on up to eight randomly shifted k-meshes.", "BoltzTraP2 interpolated the bands from 355 k-points that symmetry leaves distinct, and misses further points near the edges by about 4 meV. The crystal's lattice planes lie up to 21.5 Å apart, so each k-point near a band edge was put on a line of 16 across the zone, at right angles to those planes. As a check, the sums were repeated with lines of half as many, and with a Fourier series that is smoother from one line to the next, each time with other random shifts. That changes the given tables of Seebeck coefficients and conductivities by 5% or less, with a coefficient's size taken as at least 86 μV/K and at most 500. Any that it changes by over 5%, or doesn't give, is null, as is an axis's coefficient wherever its conductivity is. So is any mass or power factor that rests on one, or itself changes by over 10%, or whose best doping isn't settled.", "The undoped crystal's own electrons and holes change the coefficient by 10 μV/K or more up to 10¹⁸ per cm³ at 900 K, and the second set's often at heavier doping and lower temperature too. Those values hang on the gap, and on giving electrons and holes the same relaxation time.", "The undoped values hang on the gap, and the coefficient above all on the assumption that electrons and holes have the same relaxation time. At 600 K they hold only for a perfect crystal, since a real one's defects can outnumber so few carriers. At 300 K so few carriers cross the gap that they aren't given.", "The remaining notes are on the crystal's structure and ground state.", "In r²SCAN, a gap as narrow as this crystal's is often half the real one, or less."]}, "run_times": {"this_property": ["r²SCAN+SOC single point with band energies, 9 runs (16 atoms, 98 k-points): from 14 s (bands at 3 k-points) to 2.9 min (bands at 75 k-points) on 16 vCPUs, summing to 9.7 min.", "Gaussian-process model of a hybrid's correction to the bands, 3 runs: 2 s each on 4 vCPUs (AMD EPYC), summing to 6 s.", "HSE06+SOC single point with band energies, 3 runs (16 atoms, 16 k-points, light settings): from 97 s to 1.9 min (both of those: bands at 9 k-points) on 32 vCPUs (AMD EPYC), summing to 5.2 min.", "BoltzTraP2, band interpolation and Boltzmann transport, 3 runs (16 atoms, 13 bands): from 14 s (199 irreducible k-points) to 47 s (355 irreducible k-points) on 4 vCPUs (AMD EPYC), summing to 99 s.", "Together these used 5.5 vCPU-hours."]}}